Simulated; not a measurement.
{"formula": "Sr5CaSb4", "space_group": "C2/m", "property": "relaxed structure and formation energy", "method": {"name": "r²SCAN+rVV10", "program": "dft"}, "notes": ["A learned potential took the relaxation's first steps, and DFT finished it. No distortion of lower symmetry was looked for, except any that an order of spins or orbitals brings, so the crystal may be unstable against one.", "The values with spin–orbit coupling rest on a further run, with no atom moved. All the others leave it out.", "The hull is built from a list of measured and predicted phases of these elements, in the same method. Most of those were relaxed by a learned potential and then loosely by DFT, which in a few left the potential's cell as it was.", "A label such as Sr1 counts that element's sites, in the structure's order.", "The formation energy is relative to fcc Sr (ferromagnetic in r²SCAN+rVV10, unlike the real metal; the moments lower that metal by about 8 meV per Sr atom), fcc Ca and rhombohedral Sb.", "Our list of phases has no other structure of this formula, so none was compared."], "caution": "Some of these results are doubtful; see the notes after them.", "structure": {"cell": {"a": 17.599, "b": 5.272, "c": 8.155, "beta": 91.76}, "sites": [["Sr", "2a", 0, 0, 0], ["Sr", "4i", 0.3386, 0, -0.0079], ["Sr", "4i", 0.3429, 0, 0.5171], ["Ca", "2c", 0, 0, 0.5], ["Sb", "4i", 0.1892, 0, 0.2478], ["Sb", "4i", 0.4807, 0, 0.2565]], "relaxed_in": "r²SCAN+rVV10", "before_relaxation": {"source": "a calculated one from the Alexandria database", "space_group": "C2/m", "cell": {"a": 18.31, "b": 5.227, "c": 8.253, "beta": 94.86}, "sites": [["Sr", "2a", 0, 0, 0], ["Sr", "4i", 0.3338, 0, 0.0032], ["Sr", "4i", 0.3447, 0, 0.523], ["Ca", "2c", 0, 0, 0.5], ["Sb", "4i", 0.1904, 0, 0.2444], ["Sb", "4i", 0.4771, 0, 0.2598]]}}, "values": {"formation_energy_eV_per_atom": -1.159, "energy_above_hull_meV_per_atom": 94, "cohesive_energy_eV_per_atom": 3.47, "band_gap_eV": 0.2, "gap_is_direct": false, "least_direct_gap_eV": 0.42, "density_g_per_cm3": 4.24, "volume_Å3_per_atom": 37.81, "magnetic_order": "none", "formation_energy_with_spin_orbit_eV_per_atom": -1.16, "band_gap_with_spin_orbit_eV": 0.18, "least_direct_gap_with_spin_orbit_eV": 0.4, "dimensions_of_bonding": 3, "is_polar": false, "nearest_neighbours_Å": {"Sr–Sb": 3.25, "Ca–Sb": 3.31}, "neighbours": {"Sr1": "6 Sb (4 at 3.39 and 2 at 3.84 Å), 4 Sr at 3.87 Å and 2 Ca at 4.08 Å", "Sr2": "5 Sb (4 at 3.25 to 3.40 and 1 at 3.82 Å) and 5 Sr (2 at 3.87, 1 at 3.88 and 2 at 4.09 Å)", "Sr3": "5 Sb at 3.27 to 3.56 Å, 2 Ca at 3.83 Å and 4 Sr (1 at 3.88, 2 at 4.20 and 1 at 4.28 Å)", "Ca": "6 Sb (4 at 3.31 and 2 at 3.97 Å) and 6 Sr (4 at 3.83 and 2 at 4.08 Å)", "Sb1": "7 Sr at 3.31 to 3.84 Å and 1 Ca at 3.97 Å", "Sb2": "6 Sr at 3.25 to 3.82 Å and 2 Ca at 3.31 Å"}, "lowest_mixture_of_other_formulas": [{"formula": "Sr3Sb2", "space_group": "Pnma", "share_of_atoms": 0.75, "formation_energy_eV_per_atom": -1.257, "structure_is_by_analogy": true}, {"formula": "SrCa2Sb2", "space_group": "P-3m1", "share_of_atoms": 0.25, "formation_energy_eV_per_atom": -1.244, "structure_is_by_analogy": true}], "energy_above_that_mixture_meV_per_atom": 94}, "notes_on_the_results": {"notes": ["With a gap as narrow as this crystal's, r²SCAN+rVV10 can put the wrong valley lowest, as it does in Ge.", "No moments survive from a start with parallel spins.", "The band gap is indirect, from the zone-boundary point k = (1, 0, 0) to a point near k = (1, 0.36, 0). The least direct gap lies at Γ. Here k is in the reciprocal axes of the conventional cell.", "In r²SCAN+rVV10, a gap as narrow as this crystal's is often half the real one, or less."], "on_the_method": {"known_error": "On compounds with a large volume per atom in our tests, it missed measured formation enthalpies by 0.06 eV per atom and volumes by 1.7% on average. Its competing phases and elements may have used any of our builds. Put on one zero, their energies agreed within 0.13 meV per atom in nine of ten, but about one magnetic run in fifty ended in another state."}}, "run_times": {"relaxation_and_ground_state": ["The learned potential PET-MAD, first guess at the structure, which DFT may not use (10 atoms): 16 s on 4 vCPUs (AMD EPYC).", "r²SCAN+rVV10 single point, 4 runs (10 atoms): from 9 s (36 k-points, light settings) to 20 s (24 k-points, spin-polarised) on 4 vCPUs (AMD EPYC), summing to 53 s.", "r²SCAN+rVV10 relaxation, 2 runs (10 atoms): 10 s (135 k-points, 2 steps) and 14 s (48 k-points, 7 steps) on 16 vCPUs (AMD EPYC).", "r²SCAN+rVV10 single point with band energies, 2 runs (10 atoms, 72 k-points): 10 s (bands at 26 k-points) and 17 s (bands at 112 k-points) on 16 vCPUs (AMD EPYC).", "r²SCAN+rVV10+SOC single point with band energies (10 atoms, 36 k-points, bands at 11 k-points): 12 s on 16 vCPUs (AMD EPYC).", "Together these used 21 vCPU-minutes."]}}